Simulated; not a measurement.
{"formula": "TmPO4", "space_group": "I4_1/amd", "property": "relaxed structure and ground state", "method": {"name": "vdW-DF2", "program": "VASP 6.6.1", "in_general": "The crystal is relaxed with density functional theory in VASP, a plane-wave PAW code, using vdW-DF2, a nonlocal van der Waals functional, with spin. DFT starts from a learned potential's guess (PET-MAD or PET-OMat) where that lies near the starting structure, and from the starting structure too where the guess goes far. A few collinear magnetic orders are tried wherever a moment survives, and the relaxation keeps the starting symmetry unless such an order lowers it. All this is at 0 K, for perfectly ordered crystals, without zero-point energy, spin–orbit coupling or a Hubbard U. VASP gives the energies, forces and stresses, and our own optimiser moves the atoms and the cell, with the stress corrected for the finite cutoff.", "caveats": ["Holding 4f in the core can leave false steps in formation energy against La and Lu, which keep it in the valence. We haven't measured them in vdW-DF2. A frozen 4f shell overstates the lanthanides' contraction. In our r²SCAN tests against measured cells, insulators' volumes were typically 2% too large with Pr or Nd and 1 to 2% too small with Dy to Tm, against 0.5% too large with Y, La or Lu.", "Our PAW files hold the 4f electrons of Tm in the core, as those of a trivalent ion, so its 4f moments and levels are left out unless a method treats that shell by name."]}, "notes": ["Tm is calculated as trivalent, with its 4f electrons held in the core, so their moment and levels are left out.", "Holding 4f in the core can leave false steps in formation energy against La and Lu, which keep it in the valence. We haven't measured them in vdW-DF2. A frozen 4f shell overstates the lanthanides' contraction. In our r²SCAN tests against measured cells, insulators' volumes were typically 2% too large with Pr or Nd and 1 to 2% too small with Dy to Tm, against 0.5% too large with Y, La or Lu."], "values": {"volume_Å3_per_atom": 12.24, "density_g_per_cm3": 5.97, "formation_energy_eV_per_atom": -3.201, "band_gap_eV": 5.64, "least_direct_gap_eV": 5.64, "magnetic_order_without_4f_moments": "none"}, "structure": {"origin_choice": 2, "cell": {"a": 6.936, "c": 6.106}, "sites": [["Tm", "4a", 0, 0.75, 0.125], ["P", "4b", 0, 0.25, 0.375], ["O", "16h", 0, 0.0745, 0.2137]], "relaxed_in": "vdW-DF2", "starting_structure": "a measured one from the Crystallography Open Database", "before_relaxation": {"space_group": "I4_1/amd", "origin_choice": 2, "cell": {"a": 6.829, "c": 5.98}, "sites": [["Tm", "4a", 0, 0.75, 0.125], ["P", "4b", 0, 0.25, 0.375], ["O", "16h", 0, 0.072, 0.213]]}}, "measured": ["Measured at an unlisted temperature: a = 6.829 Å and c = 5.980 Å (Ni et al., American Mineralogist 80, 21, 1995; COD 9001659). The relaxed volume is 5.3% larger. In the measured cell, the relaxed fractional coordinates put every atom within 0.02 Å of its measured place."], "notes_on_the_results": {"notes": ["Relaxed TmPO₄: space group I4_1/amd, 12 atoms in the primitive cell, 12.24 Å³ per atom, 5.97 g/cm³", "Neighbours: Tm has 8 O (4 at 2.32 and 4 at 2.40 Å) [distorted TmO₈ triangular dodecahedron]. P has 4 O at 1.57 Å. O has 1 P at 1.57 Å and 2 Tm at 2.32 and 2.40 Å. The shortest Tm–Tm distance is 3.79 Å.", "Formation energy: −3.201 eV per atom, from hcp Tm (space group P6_3/mmc), black P (space group Cmce; measured enthalpies start from red P or else from white P, which lies higher) and O₂ molecules.", "Magnetism: no moments survive from a start with parallel spins. Tm's 4f moment is left out, since its 4f electrons are held in the core.", "Band gap (vdW-DF2): 5.64 eV, direct, at Γ."]}, "run_times": {"this_calculation": ["VASP, vdW-DF2 single point, 2 runs (12 atoms): 34 s (32 k-points, spin-polarised, light settings) and 41 s (5×5×5 k-mesh) on 16 vCPUs (Intel Xeon).", "The learned potential PET-OMat, finite-difference Hessian to precondition DFT's relaxation (12 atoms): 10 s on 4 vCPUs (Intel Xeon).", "VASP, vdW-DF2 relaxation (12 atoms, 32 k-points, 4 steps): 93 s on 16 vCPUs (Intel Xeon).", "VASP, vdW-DF2 single point with band energies (12 atoms, 4×4×4 k-mesh, bands at 78 k-points): 73 s on 16 vCPUs (Intel Xeon).", "Together these used 65 vCPU-minutes."]}}